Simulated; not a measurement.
{"series": "Light impurities in ZrB₂, between the sites", "what_changes": "the guest", "about": "These values are gathered from the members' own records, and the series may have further members that aren't given here. A pair of members is compared in the methods that have both. The methods disagree on it if two put it in opposite orders, each by more than any stated margin, and it's otherwise too close to tell if one is within that margin. Signs are counted likewise. A percentage is null where the mean size is within the margin. Agreement between methods doesn't show that they're right.", "quantities": [{"quantity": "the static solution energy from the guest's element, in eV", "methods_and_checks": ["Calculated in VASP, in an ideal crystal, at r²SCAN's structures, which began from learned potentials' searches. The other methods are single points. We found no sound measurement for this sort of guest and host, so these values are unchecked."], "members": [{"member": "H", "note": "The guest's element is taken as H₂ gas.", "r²SCAN": 1.44, "r²SCAN+rVV10": 1.4, "PBEsol": 1.2, "RPBE": 1.52}, {"member": "C", "note": "The guest's element is taken as diamond, which is not its standard state.", "r²SCAN": 4.49, "r²SCAN+rVV10": 4.55, "PBEsol": 4.57, "RPBE": 4.35}, {"member": "N", "note": "The guest's element is taken as N₂ gas.", "r²SCAN": 2.87, "r²SCAN+rVV10": 2.78, "PBEsol": 2.75, "RPBE": 3.28}, {"member": "O", "note": "The guest's element is taken as O₂ gas.", "r²SCAN": 1.28, "r²SCAN+rVV10": 1.21, "PBEsol": 1.36, "RPBE": 1.78}, {"member": "F", "note": "The guest's element is taken as F₂ gas.", "r²SCAN": 2.64, "r²SCAN+rVV10": 2.56, "PBEsol": 2.9, "RPBE": 3.25}, {"member": "Cl", "note": "The guest's element is taken as Cl₂ gas.", "r²SCAN": 11.02, "r²SCAN+rVV10": 10.89, "PBEsol": 10.75, "RPBE": 11.09}], "agreement": {"margin": 0.03, "all methods": {"on_each_member's_sign": {"agree": 6, "disagree": 0}, "on_each_pair's_order": {"agree": 13, "disagree": 2}}, "r²SCAN+rVV10 against r²SCAN": {"on_each_member's_sign": {"agree": 6, "disagree": 0}, "on_each_pair's_order": {"agree": 15, "disagree": 0}, "mean_difference": -0.0583, "mean_absolute_difference_as_percent_of_the_mean_size": 2.0, "mean_absolute_difference_in_changes_between_members_as_percent_of_their_mean_size": 1.9}, "PBEsol against r²SCAN": {"on_each_member's_sign": {"agree": 6, "disagree": 0}, "on_each_pair's_order": {"agree": 13, "disagree": 2}, "mean_difference": -0.035, "mean_absolute_difference_as_percent_of_the_mean_size": 4.4, "mean_absolute_difference_in_changes_between_members_as_percent_of_their_mean_size": 6.6}, "RPBE against r²SCAN": {"on_each_member's_sign": {"agree": 6, "disagree": 0}, "on_each_pair's_order": {"agree": 13, "disagree": 1, "too_close_to_tell": 1}, "mean_difference": 0.255, "mean_absolute_difference_as_percent_of_the_mean_size": 7.6, "mean_absolute_difference_in_changes_between_members_as_percent_of_their_mean_size": 9.2}}}, {"quantity": "the static migration barrier in the easiest direction, in eV", "methods_and_checks": [{"for": ["H"], "about": "Calculated in VASP, in an ideal crystal, at r²SCAN's structures, which began from learned potentials' searches. The other methods are single points. A check against measurements of hydrogen in compounds had too few cases for a verdict."}, {"for": ["C", "N", "O"], "about": "Calculated in VASP, in an ideal crystal, at r²SCAN's structures, which began from learned potentials' searches. The other methods are single points. A check against measurements of B, C, N or O in compounds had too few cases for a verdict."}, {"for": ["F", "Cl"], "about": "Calculated in VASP, in an ideal crystal, at r²SCAN's structures, which began from learned potentials' searches. The other methods are single points. We found no sound measurement for this sort of guest and host, so these values are unchecked."}], "members": [{"member": "H", "r²SCAN": 0.5, "r²SCAN+rVV10": 0.5, "PBEsol": 0.49, "RPBE": 0.47}, {"member": "C", "note": "With vacancies in equilibrium, r²SCAN has at most about 10^-21 of the guests as interstitials at 400 °C.", "r²SCAN": 1.3, "r²SCAN+rVV10": 1.29, "PBEsol": 1.19, "RPBE": 1.19}, {"member": "N", "note": "Its own record lists a doubt.", "r²SCAN": 1.56, "r²SCAN+rVV10": 1.55, "PBEsol": 1.53, "RPBE": 1.44}, {"member": "O", "r²SCAN": 1.07, "r²SCAN+rVV10": 1.05, "PBEsol": 0.98, "RPBE": 1.01}, {"member": "F", "note": "With vacancies in equilibrium, r²SCAN has at most about 10^-1 of the guests as interstitials at 400 °C.", "r²SCAN": 1.3, "r²SCAN+rVV10": 1.32, "PBEsol": 1.24, "RPBE": 1.15}, {"member": "Cl", "note": "With vacancies in equilibrium, r²SCAN has at most about 10^-24 of the guests as interstitials at 400 °C.", "r²SCAN": 1.15, "r²SCAN+rVV10": 1.14, "PBEsol": 1.02, "RPBE": 1.06}], "agreement": {"margin": 0.03, "all methods": {"on_each_member's_sign": {"agree": 6, "disagree": 0}, "on_each_pair's_order": {"agree": 14, "disagree": 1}}, "r²SCAN+rVV10 against r²SCAN": {"on_each_member's_sign": {"agree": 6, "disagree": 0}, "on_each_pair's_order": {"agree": 14, "disagree": 0, "too_close_to_tell": 1}, "mean_difference": -0.005, "mean_absolute_difference_as_percent_of_the_mean_size": 1.0, "mean_absolute_difference_in_changes_between_members_as_percent_of_their_mean_size": 3.7}, "PBEsol against r²SCAN": {"on_each_member's_sign": {"agree": 6, "disagree": 0}, "on_each_pair's_order": {"agree": 14, "disagree": 0, "too_close_to_tell": 1}, "mean_difference": -0.0717, "mean_absolute_difference_as_percent_of_the_mean_size": 6.3, "mean_absolute_difference_in_changes_between_members_as_percent_of_their_mean_size": 14.2}, "RPBE against r²SCAN": {"on_each_member's_sign": {"agree": 6, "disagree": 0}, "on_each_pair's_order": {"agree": 14, "disagree": 0, "too_close_to_tell": 1}, "mean_difference": -0.0933, "mean_absolute_difference_as_percent_of_the_mean_size": 8.1, "mean_absolute_difference_in_changes_between_members_as_percent_of_their_mean_size": 13.0}}}, {"quantity": "log₁₀ of a lone interstitial's diffusivity in m²/s, in the fastest direction at 400 °C, by transition-state theory with the guest's own vibrations", "methods_and_checks": [{"for": ["H"], "about": "Calculated in VASP, in an ideal crystal, at r²SCAN's structures, which began from learned potentials' searches. The other methods are single points. A check against measurements of hydrogen in compounds had too few cases for a verdict."}, {"for": ["C", "N", "O"], "about": "Calculated in VASP, in an ideal crystal, at r²SCAN's structures, which began from learned potentials' searches. The other methods are single points. A check against measurements of B, C, N or O in compounds had too few cases for a verdict."}, {"for": ["F", "Cl"], "about": "Calculated in VASP, in an ideal crystal, at r²SCAN's structures, which began from learned potentials' searches. The other methods are single points. We found no sound measurement for this sort of guest and host, so these values are unchecked."}], "members": [{"member": "H", "r²SCAN": -10.2, "r²SCAN+rVV10": -10.3, "PBEsol": -10.2, "RPBE": -10.0}, {"member": "C", "note": "With vacancies in equilibrium, r²SCAN has at most about 10^-21 of the guests as interstitials at 400 °C.", "r²SCAN": -15.8, "r²SCAN+rVV10": -15.7, "PBEsol": -15.0, "RPBE": -15.1}, {"member": "N", "note": "Its own record lists a doubt.", "r²SCAN": -18.6, "r²SCAN+rVV10": -18.5, "PBEsol": -18.4, "RPBE": -17.7}, {"member": "O", "r²SCAN": -14.9, "r²SCAN+rVV10": -14.8, "PBEsol": -14.1, "RPBE": -14.4}, {"member": "F", "note": "With vacancies in equilibrium, r²SCAN has at most about 10^-1 of the guests as interstitials at 400 °C.", "r²SCAN": -16.2, "r²SCAN+rVV10": -16.3, "PBEsol": -15.8, "RPBE": -15.1}, {"member": "Cl", "note": "With vacancies in equilibrium, r²SCAN has at most about 10^-24 of the guests as interstitials at 400 °C.", "r²SCAN": -14.8, "r²SCAN+rVV10": -14.7, "PBEsol": -13.7, "RPBE": -14.0}], "agreement": {"margin": 0.3, "all methods": {"on_each_member's_sign": {"agree": 6, "disagree": 0}, "on_each_pair's_order": {"agree": 13, "disagree": 0, "too_close_to_tell": 2}}, "r²SCAN+rVV10 against r²SCAN": {"on_each_member's_sign": {"agree": 6, "disagree": 0}, "on_each_pair's_order": {"agree": 14, "disagree": 0, "too_close_to_tell": 1}, "mean_difference": 0.0333, "mean_absolute_difference_as_percent_of_the_mean_size": 0.7, "mean_absolute_difference_in_changes_between_members_as_percent_of_their_mean_size": 3.4}, "PBEsol against r²SCAN": {"on_each_member's_sign": {"agree": 6, "disagree": 0}, "on_each_pair's_order": {"agree": 14, "disagree": 0, "too_close_to_tell": 1}, "mean_difference": 0.55, "mean_absolute_difference_as_percent_of_the_mean_size": 3.6, "mean_absolute_difference_in_changes_between_members_as_percent_of_their_mean_size": 16.3}, "RPBE against r²SCAN": {"on_each_member's_sign": {"agree": 6, "disagree": 0}, "on_each_pair's_order": {"agree": 13, "disagree": 0, "too_close_to_tell": 2}, "mean_difference": 0.7, "mean_absolute_difference_as_percent_of_the_mean_size": 4.6, "mean_absolute_difference_in_changes_between_members_as_percent_of_their_mean_size": 12.3}}}]}